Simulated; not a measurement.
{"formula": "Hf4TaN4", "space_group": "I4/m", "property": "plasma frequency and Fermi velocity", "method": {"name": "r²SCAN", "program": "The DFT code and BoltzTraP2 26.3.1", "known_error": "In our tests on 28 metals, its plasma frequencies missed the measured ones by 13% in the median and were mostly too high, most of all in the magnets Fe and FeSn, at 1.7 and 2.6 times the measured."}, "notes": ["BoltzTraP2 interpolated the bands from 1998 irreducible k-points. The sums over the Fermi surface are at 300 K, without spin–orbit coupling. The plasma frequency is Drude's, unscreened. All electrons are taken to have one mean free path λ, which isn't calculated. Correlations that make electrons heavier are left out."], "structure": {"cell": {"a": 7.022, "c": 4.562}, "sites": [["Hf", "8h", 0.2009, 0.4005, 0], ["Ta", "2a", 0, 0, 0], ["N", "8h", 0.0981, 0.699, 0]], "relaxed_in": "r²SCAN", "starting_structure": "a calculated one from the Alexandria database"}, "values": {"plasma_frequency_eV": 3.71, "rms_fermi_velocity_1e5_m_per_s": 5.0, "resistivity_times_mean_free_path_1e-16_ohm_m2": 19.9, "lowest_plasma_frequency_eV": 2.9, "highest_plasma_frequency_eV": 4.05, "resistivity_times_mean_free_path_along_best_axis_1e-16_ohm_m2": 16.6, "resistivity_times_mean_free_path_along_worst_axis_1e-16_ohm_m2": 33.1}, "ground_state": {"method": "r²SCAN", "program": "dft", "energy_above_hull_meV_per_atom": 74, "magnetic_order": "none"}, "notes_on_the_results": {"notes": ["The plasma frequency is 4.05 eV in the ab plane and 2.90 along c, with a root mean square of 3.71. On their own k-mesh, these sums have 0.26 states per eV and atom at the Fermi level.", "The resistivity times λ is 16.6 × 10⁻¹⁶ Ω m² in the ab plane and 33.1 along c, with a harmonic mean of 19.9."]}, "run_times": {"this_property": ["r²SCAN single point with band energies (9 atoms, 384 k-points, bands at 94 k-points): 19 s on 4 vCPUs (AMD EPYC).", "r²SCAN single point with band energies, 6 runs (9 atoms, 384 k-points): from 10 s (bands at 320 k-points) to 41 s (bands at 1,998 k-points) on 16 vCPUs (AMD EPYC), summing to 1.7 min.", "BoltzTraP2, band interpolation and Boltzmann transport, 4 runs (9 atoms, 4 bands): from 6 s (94 irreducible k-points) to 27 s (1,998 irreducible k-points) on 4 vCPUs (AMD EPYC), summing to 48 s.", "Together these used 32 vCPU-minutes."]}}